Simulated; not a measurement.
{"fragment": "SiH3", "formula": "SiH3", "covered_by": "iPr-dad*, 1 in the cell, or 0.7 a nm²", "abbreviations": {"iPr-dad": "1,4-diisopropyl-1,4-diazabutadiene, C8H16N2"}, "face": "CoSi₂(111)", "about": "Part of a network of reactions for the thermal atomic layer deposition of CoSi2 on itself. The slab was cut from the crystal at rev-vdW-DF2's lattice (a = 5.349 Å), and is 10.7 Å thick, with its lowest 50% of atoms held and Si outermost. In rev-vdW-DF2 it had the lowest surface energy of 18 endings of 9 low-index faces that aren't polar, each in its smallest cell, at chemical potentials midway between those of the film's equilibria with its two neighbouring solids. In rev-vdW-DF2's tests of this slab with Cl, CO and an adatom, a finer k-mesh than the energies' moved an energy of adsorption by up to 0.02 eV (1.6%), a wider cell (where the site was the same) by 0.01 eV (1.2%), and more held layers by 0.09 eV (7.5%), where the percentages are of those energies' mean size.", "method": "Plane-wave PAW DFT in our DFT code. rev-vdW-DF2 made the structures and vibrations, from starts that learned potentials proposed, and r²SCAN+rVV10, optB88-vdW and RPBE are single points on those structures. optB88-vdW is close kin to rev-vdW-DF2, so their agreement shows little. RPBE has no dispersion, so it binds large fragments too weakly, to the slab and to each other. A star marks what is adsorbed. Energies are electronic, with no zero-point energy unless they say so. PET-MAD ran with D3 dispersion. The slab is Co48Si96, with its lowest 72 atoms held, in a cell of 1.49 nm² by 27.5 Å, with a dipole correction. Its k-mesh is 2×2 shifted for structures and 3×3 shifted for energies, which are extrapolated from a Gaussian smearing of 0.2 eV. Each energy had a search for lower electronic states. rev-vdW-DF2's also tested for a magnet, and the other methods have spin only where it found one. In a bond or a structure the slab's atoms are marked (s) and the layer's (l), and z is from the slab's highest atom under the layer alone. Atoms count as bonded within 1.22 times the sum of their covalent radii plus 0.1 Å, and hollows of different stacking aren't told apart. Wavenumbers are with the slab held still, so by the reduced mass the stretch of a bond to one of its atoms is too low, by up to about half where that atom is much the lighter. The layer is held still too, so the stretch of a heavy atom's bond to one of its light atoms can be several times too low. The layer's copies are spectators, and whatever the equation names is added to them. Every structure has that same count, which stay whole on the slab but are arranged anew, and its energy is taken against the layer alone, as its own search arranged it, which needn't be the lowest way. What is added can squeeze the spectators into the rest of a small cell, which can cost more than on a wide face at this coverage. Only a metal atom that is added, bare or in a complex, may bond to spectators, and not if one of its ligands is their like. Any other bond to one counts as another species, and so as another step. Whether such a layer would form, or last at a process's temperature, isn't tested here.", "the_layer_alone_in_rev-vdW-DF2": {"copies_by_their_bonds": {"N to 1 Co and 1 Si (×2)": 1}}, "known_errors": ["Against 9 binding energies of H, O and small molecules on Ru, Rh and Ir, derived from measurements, the mean absolute error was 0.33 eV (29% of the mean size) in rev-vdW-DF2, 0.49 (43%) in r²SCAN+rVV10, 0.33 (29%) in optB88-vdW and 0.29 (25%) in RPBE. In rev-vdW-DF2, all of them were too strong. RPBE's error is mostly that of NH₃ and two alkanes, which it binds too weakly or not at all. In rev-vdW-DF2, 7 differences between them of over 0.2 eV (0.61 on average) were 25% off, and 100% had the right sign. So rev-vdW-DF2 missed our pass mark (0.2 eV and 25%, with differences under 50% off and 85% right in sign). Trends between faces are barely tested. No measured case had a halogen, a precursor or a large ligand, or was on Mo or a compound.", "That check is of clean faces. Among spectators only two values were checked, water's binding among O on Ru and CO's barrier to burning among O on Rh (with 0.44 of a layer, against the measured 0.5), and the mean absolute error was 0.18 eV (20% of the mean size) in rev-vdW-DF2, 0.33 (37%) in r²SCAN+rVV10, 0.18 (21%) in optB88-vdW and 0.27 (30%) in RPBE. These are too few for a pass.", "A lower arrangement may exist. A fragment that is no step's reactant has seldom had such a start.", "Of 161 random states and tops on covered faces, a search twice as long from another seed found one lower by over 0.1 eV for 29 (18%), by 1.12 eV at most, and only a higher one for 25. It found one for 1 of the 2 that had none.", "In 14 random cases with no spin in the narrower cells, VASP's r²SCAN+rVV10 gave the saddles' heights over their two ends within 0.008 eV of this program's on average (1.0% of their mean size), and 0.04 eV at worst."], "search": "The learned potential PET-MAD relaxed 68 starts, and then 32 changes to the lowest. Another learned potential relaxed the lowest again. DFT relaxed 4 of the proposed structures.", "reaction": "SiH4(g) → SiH3* + 0.5 H2(g)", "its_energy_eV": {"covered": {"rev-vdW-DF2": -0.98, "r²SCAN+rVV10": -1.14, "optB88-vdW": -0.91, "RPBE": -0.49, "range": "0.65 eV, 74% of their mean size (0.23 eV without RPBE)", "signs": "agree"}, "clean": {"rev-vdW-DF2": -0.88, "r²SCAN+rVV10": -1.02, "optB88-vdW": -0.81, "RPBE": -0.46}}, "rise_from_the_clean_face_eV": {"rev-vdW-DF2": -0.1, "r²SCAN+rVV10": -0.12, "optB88-vdW": -0.1, "RPBE": -0.03, "range": "0.09 eV, of values near zero (0.02 eV without RPBE)", "signs": "too near zero to tell"}, "in_rev-vdW-DF2": {"bonded": "Si to 1 Co and 3 Si", "bonded_on_the_clean_face": "Si to 1 Co and 3 Si", "bonds_to_the_slab_Å": {"Si1–Co(s)": [2.36], "Si1–Si(s)": [2.87, 2.9, 2.92]}, "own_bonds_Å": {"Si1–H2": 1.51, "Si1–H3": 1.51, "Si1–H4": 1.51}, "bader_charge_e": -0.02, "bader_charges_e": {"Si1": 1.93, "H2": -0.65, "H3": -0.65, "H4": -0.65}, "work_function_eV": {"the_layer_alone": 4.18, "with_it": 4.31}, "wavenumbers_cm-1": "99 103 224 256 504 510 861 895 898 2043 2048 2054", "to_the_nearest_spectators_Å": ["H2–H(l) 2.45"], "structure_Å": "Si1 0.00 0.00 1.78; H2 -0.66 1.21 2.40; H3 1.38 -0.02 2.38; H4 -0.71 -1.18 2.40; Co(s) -0.02 0.01 -0.58; Si(s) -2.26 0.02 -0.06; Si(s) 1.08 -1.92 -0.07; Si(s) 1.08 1.96 -0.06; H(l) -2.84 2.33 2.56"}, "notes": ["Some of the clean face's values are from a cell of another width."], "run_times": ["a search for a fragment's layers with the learned potential PET-MAD (274 atoms): 5,647 s on 16 vCPUs (AMD EPYC).", "anneals by molecular dynamics, and relaxations with a learned potential, and not DFT (170 atoms): 119 s on one shared H100.", "relaxations with a learned potential, and not DFT, 2 runs (170 to 174 atoms): 2 s each on one shared H100.", "rev-vdW-DF2 relaxation of a slab in our DFT code, 9 runs (170 to 174 atoms): 156 to 687 s each on 16 vCPUs (AMD EPYC, Intel Xeon).", "rev-vdW-DF2 single point on a slab in our DFT code, with a search for lower electronic states, 4 runs (170 to 174 atoms): 102 to 1,217 s each on 16 vCPUs (AMD EPYC, Intel Xeon).", "a search for a fragment's poses with the learned potential PET-MAD (148 atoms): 217 s on 16 vCPUs (AMD EPYC).", "a search for a fragment's poses among spectators with the learned potential PET-MAD (174 atoms): 505 s on 16 vCPUs (Intel Xeon).", "r²SCAN+rVV10 single point on a slab in our DFT code, with a search for lower electronic states, 2 runs (170 to 174 atoms): 453 to 696 s each on 16 vCPUs (Intel Xeon).", "optB88-vdW single point on a slab in our DFT code, with a search for lower electronic states, 2 runs (170 to 174 atoms): 95 to 130 s each on 16 vCPUs (AMD EPYC).", "RPBE single point on a slab in our DFT code, with a search for lower electronic states, 2 runs (170 to 174 atoms): 61 to 121 s each on 16 vCPUs (AMD EPYC, Intel Xeon).", "rev-vdW-DF2 force constants of an adsorbate by finite differences in our DFT code (174 atoms): 773 s on 16 vCPUs (AMD EPYC)."]}